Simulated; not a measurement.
{"fragment": "H", "formula": "H", "covered_by": "Si*, 8 in the cell, or 5.9 a nm²", "face": "Ru(10-15)", "about": "Part of a network of reactions for the thermal atomic layer deposition of Ru on itself. The slab was cut from the crystal at rev-vdW-DF2's lattice (a = 2.711, c = 4.276 Å), and is 7.2 Å thick, with its lowest 50% of atoms held. It has narrow (0001) terraces, between steps of both close-packed sorts. In rev-vdW-DF2's tests of this slab with Cl, CO and an adatom, a finer k-mesh than the energies' moved an energy of adsorption by up to 0.01 eV (0.6%), a wider cell (where the site was the same) by 0.01 eV (0.6%), and more held layers by 0.13 eV (7.0%), where the percentages are of those energies' mean size.", "method": "Plane-wave PAW DFT in our DFT code. rev-vdW-DF2 made the structures and vibrations, from starts that learned potentials proposed, and r²SCAN+rVV10, optB88-vdW and RPBE are single points on those structures. optB88-vdW is close kin to rev-vdW-DF2, so their agreement shows little. RPBE has no dispersion, so it binds large fragments too weakly, to the slab and to each other. A star marks what is adsorbed. Energies are electronic, with no zero-point energy unless they say so. PET-MAD ran with D3 dispersion. The slab is Ru80, with its lowest 40 atoms held, in a cell of 1.35 nm² by 22.5 Å, with a dipole correction. Its k-mesh is 2×2 shifted for structures and 3×3 for energies, which are extrapolated from a Gaussian smearing of 0.2 eV. Each energy had a search for lower electronic states. rev-vdW-DF2's also tested for a magnet, and the other methods have spin only where it found one. In a bond or a structure the slab's atoms are marked (s) and the layer's (l), and z is from the slab's highest atom under the layer alone. Atoms count as bonded within 1.22 times the sum of their covalent radii plus 0.1 Å, and hollows of different stacking aren't told apart. Wavenumbers are with the slab held still, so by the reduced mass the stretch of a bond to one of its atoms is too low, by up to about half where that atom is much the lighter. The layer is held still too, so the stretch of a heavy atom's bond to one of its light atoms can be several times too low. The layer serves as the surface. Its atoms stay near their places in the lowest arrangement found in which all touch the slab, and none of the slab's moves by over about 1.8 Å. Each energy is taken against that layer alone. Whatever the equation names is added to the whole layer. Whether such a layer would form, or last at a process's temperature, isn't tested here.", "the_layer_alone_in_rev-vdW-DF2": {"copies_by_their_bonds": {"Si to 5 Ru": 8}, "contacts_of_bonding_length_between_copies": {"Si–Si": 8}}, "known_errors": ["Against 9 binding energies of H, O and small molecules on Ru, Rh and Ir, derived from measurements, the mean absolute error was 0.33 eV (29% of the mean size) in rev-vdW-DF2, 0.49 (43%) in r²SCAN+rVV10, 0.33 (29%) in optB88-vdW and 0.29 (25%) in RPBE. In rev-vdW-DF2, all of them were too strong. RPBE's error is mostly that of NH₃ and two alkanes, which it binds too weakly or not at all. In rev-vdW-DF2, 7 differences between them of over 0.2 eV (0.61 on average) were 25% off, and 100% had the right sign. So rev-vdW-DF2 missed our pass mark (0.2 eV and 25%, with differences under 50% off and 85% right in sign). Trends between faces are barely tested. No measured case had a halogen, a precursor or a large ligand, or was on Mo or a compound.", "That check is of clean faces. Among spectators only two values were checked, water's binding among O on Ru and CO's barrier to burning among O on Rh (with 0.44 of a layer, against the measured 0.5), and the mean absolute error was 0.18 eV (20% of the mean size) in rev-vdW-DF2, 0.33 (37%) in r²SCAN+rVV10, 0.18 (21%) in optB88-vdW and 0.27 (30%) in RPBE. These are too few for a pass.", "A lower arrangement may exist. A fragment that is no step's reactant has seldom had such a start.", "Of 161 random states and tops on covered faces, a search twice as long from another seed found one lower by over 0.1 eV for 29 (18%), by 1.12 eV at most, and only a higher one for 25. It found one for 1 of the 2 that had none.", "In 14 random cases with no spin in the narrower cells, VASP's r²SCAN+rVV10 gave the saddles' heights over their two ends within 0.008 eV of this program's on average (1.0% of their mean size), and 0.04 eV at worst."], "search": "The learned potential PET-MAD relaxed 32 starts. Another learned potential relaxed the lowest again, with more starts. DFT relaxed 5 of the proposed structures.", "reaction": "0.5 H2(g) → H*", "its_energy_eV": {"covered": {"rev-vdW-DF2": -0.61, "r²SCAN+rVV10": -0.72, "optB88-vdW": -0.55, "RPBE": -0.46, "range": "0.26 eV, 44% of their mean size (0.17 eV without RPBE)", "signs": "agree"}, "clean": {"rev-vdW-DF2": -0.64, "r²SCAN+rVV10": -0.76, "optB88-vdW": -0.61, "RPBE": -0.53}}, "rise_from_the_clean_face_eV": {"rev-vdW-DF2": 0.03, "r²SCAN+rVV10": 0.04, "optB88-vdW": 0.06, "RPBE": 0.07, "range": "0.04 eV, of values near zero (0.03 eV without RPBE)", "signs": "too near zero to tell"}, "in_rev-vdW-DF2": {"bonded": "H to 3 Ru", "bonded_on_the_clean_face": "H to 2 Ru", "bonds_to_the_slab_Å": {"H1–Ru(s)": [1.84, 1.93, 1.93]}, "bader_charge_e": -0.25, "work_function_eV": {"the_layer_alone": 4.97, "with_it": 4.97}, "wavenumbers_cm-1": "718 837 1158", "structure_Å": "H1 0.00 0.00 0.77; Ru(s) 1.08 0.12 -0.72; Ru(s) -0.98 -1.48 0.03; Ru(s) -1.28 1.24 0.03"}, "run_times": ["a search for a fragment's layers with the learned potential PET-MAD (112 atoms): 3,566 s on 16 vCPUs (AMD EPYC).", "anneals by molecular dynamics, and relaxations with a learned potential, and not DFT (88 atoms): 108 s on one shared H100.", "relaxations with a learned potential, and not DFT, 2 runs (88 to 89 atoms): 2 to 4 s each on one shared H100.", "rev-vdW-DF2 relaxation of a slab in our DFT code, 7 runs (88 to 89 atoms): 78 to 236 s each on 16 vCPUs (AMD EPYC, Intel Xeon).", "rev-vdW-DF2 single point on a slab in our DFT code, with a search for lower electronic states, 4 runs (88 to 89 atoms): 59 to 532 s each on 16 vCPUs (AMD EPYC, Intel Xeon).", "a search for a fragment's poses with the learned potential PET-MAD (89 atoms): 71 s on 16 vCPUs (AMD EPYC).", "r²SCAN+rVV10 single point on a slab in our DFT code, with a search for lower electronic states, 2 runs (88 to 89 atoms): 207 to 346 s each on 16 vCPUs (AMD EPYC).", "optB88-vdW single point on a slab in our DFT code, with a search for lower electronic states, 2 runs (88 to 89 atoms): 62 to 63 s each on 16 vCPUs (AMD EPYC, Intel Xeon).", "RPBE single point on a slab in our DFT code, with a search for lower electronic states, 2 runs (88 to 89 atoms): 60 to 95 s each on 16 vCPUs (AMD EPYC, Intel Xeon).", "rev-vdW-DF2 force constants of an adsorbate by finite differences in our DFT code (89 atoms): 144 s on 16 vCPUs (AMD EPYC)."]}